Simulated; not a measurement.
{"formula": "Ba2Pd6AuSi", "space_group": "C2/m", "property": "Mössbauer parameters", "of": {"nucleus": "197Au"}, "method": {"name": "r²SCAN", "program": "dft", "known_error": "Those of linear gold(I) were 11 to 38% too small, and those of square-planar gold(III) up to 1.9 mm/s off, most of all where the measured one is near zero."}, "notes": ["Spin–orbit coupling is left out, which can move the gradients at and beside Au. In our tests it moved some heavy elements' by next to nothing, and Bi's in Bi₂Se₃ by over half.", "The line was fitted to shifts from −1.47 to +2.45 mm/s, so one outside that range may be further off."], "structure": {"cell": {"a": 11.844, "b": 5.595, "c": 8.458, "beta": 128.93}, "sites": [["Ba", "4i", 0.2686, 0, 0.8135], ["Pd", "4i", 0.254, 0, 0.3936], ["Pd", "8j", 0.0175, 0.246, 0.2941], ["Au", "2a", 0, 0, 0], ["Si", "2d", 0, 0.5, 0.5]], "relaxed_in": "r²SCAN", "starting_structure": "a calculated one from the Alexandria database"}, "values": {"sites": {"Au": {"isomer_shift_mm_per_s": null, "quadrupole_splitting_mm_per_s": -3.99, "Vzz_1e21_V_per_m2": -37.3, "asymmetry": 0.25, "Vzz_axis": "at 34° to its shortest bond (to Pd)"}}}, "ground_state": {"method": "r²SCAN", "program": "dft", "energy_above_hull_meV_per_atom": 35, "magnetic_order": "none"}, "notes_on_the_results": {"notes": ["The parameters are for atoms at rest. Velocities are for the γ ray of 77.3 keV. The splitting has the sign of eQVzz, for the ground level's tabulated quadrupole moment Q of +547 mb (Stone, IAEA, INDC(NDS)-0833, 2021).", "At Au the isomer shift comes out as +4.45 mm/s.", "By Löwdin's projections in the DFT code, Au's d orbitals hold 9.69 electrons, and dxy + dx²−y² − (dxz + dyz)/2 − dz² is +0.05, with z along the axis of Vzz. These counts move charge from anions to cations, so they compare only between sites with like neighbours, and to about 0.03 electron. A positive imbalance makes Vzz more positive, but uneven p orbitals, which aren't counted, often outweigh it.", "The isomer shift is against a source in Pt, from the density at the nucleus by a straight line that is fitted to the measured shifts of 12 sites. It misses those by nearly a fifth of their range, so the shift isn't given as a value."]}, "run_times": {"this_property": ["r²SCAN single point with electric field gradients (10 atoms, 2,025 k-points): 83 s on 16 vCPUs (Intel Xeon).", "r²SCAN single point with electric field gradients on a coarser k-mesh as a check (10 atoms, 864 k-points): 2.1 min on 4 vCPUs (Intel Xeon).", "r²SCAN single point (10 atoms, 420 k-points): 20 s on 16 vCPUs (AMD EPYC).", "Together these used 36 vCPU-minutes."]}}